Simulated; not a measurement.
{"formula": "CaAcAgTe3", "space_group": "P2_1/m", "property": "point defect", "of": {"defect": "Te vacancy", "site": ["Te", "2e", 0.7505, 0.25, 0.9899]}, "method": {"name": "DD-RSH-CAM supercell at one k-point, with the atoms held where r²SCAN+rVV10 left them after a search in PBEsol, and corrected for its size", "program": "VASP 6.6.1, with our DFT code for the band gap and the permittivities, and pydefect 0.10.1 for the correction", "known_error": "Seven anion vacancies' levels were 0.2 eV from measured ones on average."}, "notes": ["The remaining notes are on the crystal's structure and ground state.", "r²SCAN+rVV10 puts Cu's and Ag's filled d levels too high, so such a compound's gap is typically 0.6 to 1.1 eV too narrow, and can close.", "With spin–orbit coupling a gap in r²SCAN+rVV10 is usually too narrow, so it needn't be nearer the real one than the gap without."], "caution": "Some of these results are doubtful; see the notes after them.", "values": {"host_band_gap_eV": 1.69, "stable_charges": [2, 1, 0], "further_charges_may_be_stable": true, "transition_levels": [{"charges": "+2/+1", "above_valence_band_eV": 0.75, "below_conduction_band_eV": 0.94}, {"charges": "+1/0", "above_valence_band_eV": 0.89, "below_conduction_band_eV": 0.8}]}, "structure": {"cell": {"a": 9.079, "b": 4.47, "c": 9.881, "beta": 103.24}, "sites": [["Ag", "2e", 0.0786, 0.25, 0.0779], ["Ca", "2e", 0.6677, 0.25, 0.6609], ["Ac", "2e", 0.1873, 0.25, 0.7414], ["Te", "2e", 0.093, 0.25, 0.3696], ["Te", "2e", 0.5739, 0.25, 0.3353], ["Te", "2e", 0.7505, 0.25, 0.9899]], "relaxed_in": "r²SCAN+rVV10", "starting_structure": "a calculated one from the Alexandria database"}, "ground_state": {"method": "r²SCAN+rVV10", "program": "our DFT code", "energy_above_hull_meV_per_atom": 21, "magnetic_order": "none"}, "notes_on_the_results": {"notes": ["Charges from +2 to 0 were calculated, in a supercell of 48 atoms whose images lie 11.8 Å apart. There, at one mean-value k-point, away from Γ, VASP relaxed eight defect structures with PBEsol, and then, with r²SCAN+rVV10, the best at each charge that the defect held. A relaxation stops, often at its first step in the second functional, once it is predicted to gain under 4 meV more in the first or 8 meV in the second, and that gain is counted. One that runs out of steps may have up to 50 meV left. The size correction (after Kumagai and Oba) uses a static permittivity of 12.0 to 15.8 by axis. Of three sites it is on the one that is lowest at a charge of +2, by 0.01 and 0.26 eV in PBEsol. Its other charges were started only there, and on another site its levels may differ.", "VASP then ran DD-RSH-CAM on three of the defect's structures and on the perfect cell, with the atoms held. Those are the states that were stable in r²SCAN or might become so, and the hybrid hasn't tested any other charge. The valence-band top is the perfect cell's highest level, moved by r²SCAN's step from its k-point to the true top, and the gap of 1.7 eV is DD-RSH-CAM's by our DFT code. These values leave out spin–orbit coupling, which narrows the ground state's gap by 0.21 eV. DD-RSH-CAM's share of exact exchange falls from 100% at short range to 13% at long range, which is the inverse of the crystal's electronic permittivity, and is half way between at 0.4 Å.", "As the Fermi level rises through the gap, the defect's charge goes from +2 to +1, then 0. (+2/+1) lies 0.75 eV above the valence-band top and 0.94 eV below the conduction-band bottom. (+1/0) lies 0.89 eV above the valence-band top and 0.80 eV below the conduction-band bottom. No negative state was found to be stable in the gap.", "Counting from the valence-band top, the study from r²SCAN+rVV10's energies, in HSE06's gap of 1.5 eV, has (+2/+1) at 0.49 eV; (+1/0) at 0.62 eV. That puts (+2/+1) 0.99 eV and (+1/0) 0.85 eV below HSE06's conduction-band bottom.", "At a charge of +2, its 3 nearest Ag (at first 2.89 Å away) move about 0.25 Å outwards, its nearest Ca (at first 3.16 Å away) moves about 0.2 Å outwards, and its 2 nearest Ac (at first 3.42 Å away) move about 0.25 Å outwards. At a charge of +1, with one unpaired electron and 59% of the atoms' spin on three Ag and two Te, its 3 nearest Ag (at first 2.89 Å away) move by up to 0.1 Å outwards and 0.3 Å inwards, its nearest Ca (at first 3.16 Å away) moves about 0.05 Å outwards, and its 2 nearest Ac (at first 3.42 Å away) move about 0.1 Å outwards. At a charge of 0, its 3 nearest Ag (at first 2.89 Å away) move by 0.1 to 0.4 Å inwards, its nearest Ca (at first 3.16 Å away) moves about 0.1 Å inwards, and its 2 nearest Ac (at first 3.42 Å away) move about 0.05 Å outwards.", "No run was made at a negative charge, since the search stops where PBEsol shows no level of the defect's own for more electrons, so such a state isn't ruled out.", "The charge +1 is stable by only 0.07 eV, which is within this method's error, so it may not be stable at all."]}, "run_times": {"this_property": ["Our DFT code, r²SCAN DFPT permittivity and Born charges with their ground state (12 atoms, 72 k-points, 192-point k-mesh for the field's response in a reduced basis): 9.5 min on 16 vCPUs (Intel Xeon).", "Our DFT code, RPA@r²SCAN dielectric matrix at one q-point with its ground state (12 atoms, 2 k-points, 1,628 empty bands, 150 eV screening cutoff): 90 s on 16 vCPUs (Intel Xeon).", "Our DFT code, DD-RSH-CAM single point (12 atoms, 30 k-points): 4.3 min on 16 vCPUs (Intel Xeon).", "Our DFT code, DD-RSH-CAM's screened stand-in single point with band energies (12 atoms, 30 k-points, bands at 3 k-points): 3.8 min on 32 vCPUs (Intel Xeon).", "Our DFT code, r²SCAN single point, 2 runs (12 atoms): 26 s (30 k-points) and 66 s (100 k-points) on 4 vCPUs (Intel Xeon).", "Our DFT code, r²SCAN single point with band energies (12 atoms, 30 k-points, bands at 68 k-points): 12 s on 16 vCPUs (AMD EPYC).", "Our DFT code, r²SCAN single point with band energies, 3 runs (12 atoms): from 30 s (30 k-points, bands at 20 k-points) to 34 s (48 k-points, bands at 4 k-points) on 4 vCPUs (Intel Xeon), summing to 98 s.", "Our DFT code, HSE06 single point with band energies (12 atoms, 30 k-points, bands at 3 k-points): 2.8 min on 32 vCPUs (Intel Xeon).", "Our DFT code, r²SCAN DFPT Γ-point phonons, permittivity and Born charges with their ground state (12 atoms, 72 k-points, 192-point k-mesh for the field's response in a reduced basis): 14 min on 16 vCPUs (AMD EPYC).", "pydefect, finite-size charge corrections, 10 runs: 2 to 3 s each on 4 vCPUs, summing to 22 s.", "Its runs, timed or not, include those on the perfect crystal, and the semilocal search for the defect's structures."]}}